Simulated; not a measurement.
{"formula": "ScOCl", "space_group": "Pmmn", "property": "point defect", "of": {"defect": "N on O's site"}, "method": {"name": "r²SCAN+rVV10 supercell at one k-point, searched from several starting structures in PBEsol, relaxed in VASP, given its energies by single points in our DFT code, corrected for its size, and set against HSE06's band edges", "program": "VASP 6.6.1 for the supercells' structures, with our DFT code for their energies, our DFT code for the band edges and the permittivity, and pydefect 0.10.1 for the correction", "known_error": "Twenty-four acceptors' levels were 0.26 eV from measured ones on average, and mostly too deep; formation energies were 0.5 eV off for Schottky and Frenkel pairs, nearly all in halides, and a like calculation of neutral oxygen vacancies was 0.8 eV off. All those tests but the oxygen vacancies' had VASP's energies for the supercells, and not our DFT code's. The cells weren't relaxed again in our DFT code, which would usually change the energies only slightly. A capture's relaxation and emission peak are more sensitive to that."}, "notes": ["Charges from +3 to −1 were calculated, in a supercell of 48 atoms whose images lie 10.5 Å apart. There, at one mean-value k-point, away from Γ, VASP relaxed 20 defect structures with PBEsol, and then, with r²SCAN+rVV10, the best at each charge that the defect held. A relaxation stops, often at its first step in the second functional, once it is predicted to gain under 4 meV more in the first or 8 meV in the second, and that gain is counted. One that runs out of steps may have up to 50 meV left. The size correction (after Kumagai and Oba) uses a static permittivity of 4.5 to 12.5 by axis.", "The remaining notes are on the crystal's structure and ground state.", "The gap in r²SCAN+rVV10 is typically 20 to 30% too narrow, by our tests."], "structure": {"origin_choice": 2, "cell": {"a": 3.46, "b": 3.941, "c": 8.097}, "sites": [["Sc", "2a", 0.25, 0.25, 0.1162], ["O", "2b", 0.25, 0.75, 0.0384], ["Cl", "2b", 0.25, 0.75, 0.6606]], "relaxed_in": "r²SCAN+rVV10", "starting_structure": "a calculated one from the Materials Cloud three-dimensional crystals database, as copied in the data set Massive Atomic Diversity"}, "values": {"host_band_gap_eV": 6.0, "stable_charges": null, "transition_levels": [{"charges": "+3/+2", "above_valence_band_eV": null, "below_conduction_band_eV": null}, {"charges": "+2/0", "above_valence_band_eV": null, "below_conduction_band_eV": null}, {"charges": "0/-1", "above_valence_band_eV": 1.75, "below_conduction_band_eV": 4.25}], "formation_energy_with_fermi_level_at_valence_band_top_eV": {"+3": null, "+2": 0.01, "+1": null, "0": 2.5, "-1": 4.24}, "formation_energy_with_fermi_level_in_mid_gap_eV": 1.24, "growth_for_these_energies": {"favours_the_defect": "most", "chemical_potentials_from_elements_at_0_K_eV": {"N": -1.03, "O": -4.31}, "in_equilibrium_with": ["N₂ gas at 1000 K and 1 bar", "solid ScCl₃ from the Materials Project", "solid ScN from the Materials Project"]}, "unpaired_electrons": {"+3": null, "+2": 1, "0": 1, "-1": 0}, "capture_of_a_carrier": {"charge_before": 0, "captures": "electron", "zero_phonon_line_eV": 4.25, "relaxation_energy_eV": 1.07, "mean_phonon_energy_meV": 53, "huang_rhys_factor": null, "classical_barrier_to_nonradiative_capture_eV": null, "emission_peak_if_radiative_eV": 3.19, "emission_width_at_300_K_eV": 0.64}}, "ground_state": {"method": "r²SCAN+rVV10", "program": "our DFT code", "energy_above_hull_meV_per_atom": 18, "magnetic_order": "none"}, "notes_on_the_results": {"notes": ["Aligned by the mean electrostatic potential, HSE06's valence-band top lies 0.55 eV below r²SCAN+rVV10's, and its conduction-band bottom 0.63 eV above r²SCAN+rVV10's, whose gap is 4.81 eV with the supercell's settings. Unless it is said below, a deep level stays put while those edges move, so its depth changes by that edge's shift.", "The formation energies and levels are from single points in our DFT code with r²SCAN+rVV10, at the same k-point, on the structures that VASP relaxed: the perfect cell's and the defect's at charges of +3, +2, +1, 0 and −1. The elements' energies are our DFT code's too, as the chemical potentials are. The structures, the spins, the orbitals that decide which states count and the relaxation that follows a capture are VASP's. So are r²SCAN's own gap and band edges above, and the energy by which the perfect crystal traps a carrier, which therefore compares only roughly with the energies here.", "At a charge of −1, it has 4 Sc at 2.03 to 2.08 Å, where O had 4 Sc at 2.07 to 2.14 Å. At a charge of 0, with one unpaired electron and 71% of the atoms' spin on one N, it has 4 Sc at 2.11 to 2.19 Å, where O had 4 Sc at 2.07 to 2.14 Å. At a charge of +2, with one unpaired electron and 84% of the atoms' spin on one N and one O, it has 1 O at 1.38 Å and 2 Sc at 2.18 to 2.29 Å, where O had 4 Sc at 2.07 to 2.14 Å (of which 2 Sc are now 2.43 to 2.51 Å away), and lies 0.4 Å off the site, and one O atom has moved 0.9 Å towards the defect's site. At a charge of +3, it has 1 O at 1.33 Å and 2 Sc at 2.16 to 2.25 Å, where O had 4 Sc at 2.07 to 2.14 Å (of which 2 Sc are now 3.26 to 3.54 Å away), and lies 1.5 Å off the site, and one Cl atom has moved 0.9 Å towards the defect's site.", "At a charge of 0 the defect can capture an electron from the conduction-band bottom, which frees 4.25 eV. The atoms then move, by 2.1 amu^½ Å in mass-weighted distance, and give 1.07 eV to phonons, so the emission peaks at 3.19 eV. Of that relaxation, 0.34 eV is the correction for the cell's size, mostly for the ions' polarisation beyond it. The motion and its forces are only those within the cell. By the forces that set off that motion, the phonons' mean energy is 53 meV. That makes the band 0.56 eV wide at half its height in the cold, and 0.64 eV at 300 K. The classical barrier to capture and the Huang–Rhys factor are too sensitive to the small forces that were left on the initial structure to be given. Any error in HSE06's gap passes into these energies. Stiff modes rule the phonons' mean energy, so a Huang–Rhys factor made from it would be a lower bound. The electron is taken from its band's edge, though by this method it first traps itself in this crystal, by 0.48 eV, which would lower the zero-phonon line by as much. In our tests in GaN, this method's emission peaks were 0.15 to 0.9 eV too low.", "Cl₂, N₂ and O₂ are taken as no richer than at 1000 K and 1 bar, and all else is at 0 K. With the Fermi level near enough to the valence-band top, or less than 1.76 eV below the conduction-band bottom, its energy is below zero, so it would form until it had pushed the Fermi level back.", "The size correction reaches 2.1 eV, so the energy at a charge of +3 is less sure. By this method, the last hole at a charge of +3 is bound hardly more deeply, if at all, than one that traps itself in the perfect crystal, which gains 0.78 eV with its self-interaction avoided. So it may belong or pass to the host, and that charge may not be stable. Only the nearest neighbours are listed, so longer bonds may be left out. HSE06 often makes so wide a gap too narrow, by a few tenths of an eV or, in the widest, by over 2 eV, so levels may lie further from one edge or both than is given, and one just inside the true gap may be missed. The edges' error also passes into the formation energies of charged states, and of those with a shallow or localised carrier.", "With two or more holes, this defect may have a lower structure than the search found, since the atoms around it can then bond or move in more ways than were tried. So the values that this is likeliest to change aren't given, and the others are for the structures that were found.", "The remaining notes are on the crystal's structure and ground state.", "The crystal lies 18 meV per atom above another structure of this formula, one built by analogy with a form of YOCl, in space group R-3m."]}, "run_times": {"this_property": ["Our DFT code, r²SCAN single point, 2 runs (6 atoms): 5 s (80 k-points) and 8 s (336 k-points) on 4 vCPUs (AMD EPYC).", "Our DFT code, r²SCAN single point with band energies, 2 runs (6 atoms, 80 k-points): 5 s (bands at 4 k-points) and 9 s (bands at 127 k-points) on 4 vCPUs (AMD EPYC).", "Our DFT code, HSE06 single point with band energies (6 atoms, 64 k-points, bands at 3 k-points): 24 s on 16 vCPUs (Intel Xeon).", "Our DFT code, r²SCAN single point with band energies (6 atoms, 216 k-points, bands at 4 k-points): 6 s on 4 vCPUs (Intel Xeon).", "Our DFT code, r²SCAN DFPT Γ-point phonons, permittivity and Born charges with their ground state (6 atoms, 80 k-points, further k-points of its own for the field's response): 29 s on 4 vCPUs (Intel Xeon).", "pydefect, finite-size charge corrections, 24 runs: 1 to 3 s each on 4 vCPUs, summing to 50 s.", "Our DFT code, r²SCAN+rVV10 single point, 6 runs (48 atoms, 1 k-point): from 17 s to 41 s (spin-polarised, charged cell) on 4 vCPUs (Intel Xeon), summing to 3.0 min.", "Our DFT code, r²SCAN+rVV10 single point with band energies (6 atoms, 216 k-points, bands at 4 k-points): 10 s on 4 vCPUs (Intel Xeon).", "Its runs, timed or not, include those on the perfect crystal, and any on an element, but not those behind its hull of competing phases."]}}